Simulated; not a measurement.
{"formula": "PaIBr3", "space_group": "C2/m", "property": "Bader charges", "method": {"name": "r²SCAN+rVV10, with Bader's analysis of the density", "program": "our DFT code", "known_error": "In our tests on over 100 crystals, our DFT code's and VASP's mean charges of an element differed by 0.01 e in the median, and by about 0.3 e at most, in perchlorates, where our DFT code's match a calculation with all the electrons."}, "notes": ["A Bader charge is not an oxidation state: in a salt it's usually smaller, and in an alloy it also counts how the atoms share the space.", "Our own script averages the atoms' charges, and gives any maximum of the density on a bond between two like atoms of a non-metal or metalloid to those atoms.", "The values leave out spin–orbit coupling.", "The remaining notes are on the crystal's structure and ground state.", "Few compounds of Pa have been made, so a missing competing phase is likelier than usual.", "A partly filled 5f shell has several states in r²SCAN, and a calculation can end in one that is up to 0.1 eV per atom above the lowest, with another gap and another ranking of the magnetic orders. An order of the 5f electrons can distort a crystal far more here than it really does: in our tests it strained a cubic one by 3.5%.", "r²SCAN puts the filled 5f levels of protactinium too high and the empty ones too low, so the real gap may be much wider than r²SCAN's, as it was by 1.5 to 2 eV in our tests of three dioxides.", "With spin–orbit coupling a gap in r²SCAN+rVV10 is usually too narrow, so it needn't be nearer the real one than the gap without.", "r²SCAN+rVV10 can choose the wrong magnetic order, or give one to a crystal that really has none."], "caution": "The crystal's structure or ground state is in some doubt; see the notes after the results.", "values": {"mean_charges_e": {"Pa": 2.25, "I": -0.5, "Br": -0.58}, "mean_basin_volumes_Å3": {"Pa": 21.6, "I": 46.4, "Br": 40.9}}, "structure": {"cell": {"a": 13.068, "b": 8.843, "c": 9.264, "beta": 134.27}, "sites": [["Pa", "4e", 0.25, 0.25, 0], ["I", "4i", 0.0186, 0, 0.7809], ["Br", "4i", 0.4493, 0, 0.1761], ["Br", "8j", 0.2322, 0.2579, 0.692]], "relaxed_in": "r²SCAN+rVV10", "starting_structure": "a calculated one from the Alexandria database"}, "ground_state": {"method": "r²SCAN+rVV10", "program": "our DFT code", "energy_above_hull_meV_per_atom": 62, "magnetic_order": "antiferromagnetic", "kind_of_order_is_decided_in_this_method": false}, "notes_on_the_results": {"notes": ["The remaining notes are on the crystal's structure and ground state.", "The crystal's relaxation began in space group Imma with 10 atoms in the primitive cell, and didn't keep that symmetry.", "The ground state's moments on protactinium are the spins alone, without the orbital moments that spin–orbit coupling brings. The real moments on protactinium, and their order, may be quite different, or they may vanish.", "The magnetic order is undecided, since the lowest states are too close to rank with confidence.", "The gap depends on the order: in r²SCAN+rVV10 and on the same k-points, another state, with a net moment of 1.0 μB per formula unit, has a gap that is 0.17 eV narrower."]}, "run_times": {"this_property": ["Our DFT code, r²SCAN+rVV10 single point with Bader charges (20 atoms, 64 k-points, spin-polarised): 5.1 min on 16 vCPUs (Intel Xeon)."]}}